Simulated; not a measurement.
{"material": "amorphous SiO₂ on GaAs", "family": "amorphous insulators on silicon, germanium and other cubic channels", "design": {"channel": "GaAs", "host": "Si", "guest": null, "share": 0.3, "nitrogen": 0}, "what": "one periodic stack of amorphous SiO₂ and GaAs(001), with two interfaces", "formula": "Ga48As40O110Si49", "method": "A stack is periodic, with two abrupt interfaces on GaAs(001), and has no native oxide, interlayer, hydrogen or fixed charge. Both of the channel's faces end in Ga. The insulator has just enough extra anions to take the electrons of the faces' cut bonds. The insulator was melted and quenched between the faces by the learned potential PET-MAD, with every mass set to 25 u, under restraints that keep the channel whole, its back bonds free of anions, the anions apart and the film unpolarised. Then r²SCAN relaxed it for up to about eight steps at one k-point, with the channel's inner planes held, and lined up the two sides by the potentials at their atoms. The insulator's edges are medians over 6 cells of the glass alone, which PET-MAD quenched and r²SCAN relaxed. They are from PBE0 with 1/ε∞ of exact exchange, in one snapshot of PET-MAD's zero-point and 300 K vibrations. The channel's edges are HSE06's at r²SCAN's lattice, with the valence edge raised as spin–orbit coupling raises r²SCAN's. The code is our DFT code, but for the channel's lattice and spin–orbit shift and the glass's ε∞, which are VASP's.", "check_against_measurements": {"summary": "This method failed its check, against internal photoemission from one group on 12 channels and photoemission from seven groups on silicon. Between channels, a change in the insulator's conduction edge over the channel's valence edge was 0.68 eV off (root mean square), where 0.5 was allowed and predicting no change gives 0.70. A change of insulator was 0.69 eV off for electrons, against 0.64, and 0.87 for holes, against 0.92. Without silica, both were about twice as far off as predicting no change. Against internal photoemission, the conduction edges of insulators other than silica lay 0.5 eV too low on silicon, on average, and 0.5 eV too high on germanium. Barriers for holes were 0.7 eV too high on average, and Al₂O₃'s and HfO₂'s on silicon 0.9 to 2.3 eV too high. Nine of the alloy channels weren't compared, SiGe among them. The channel's gap, which the barrier for electrons subtracts, is unchecked, as are the density, the permittivity and the bonds.", "properties": {}}, "caveats": ["The potential feels no long-range field, and it sets where the ions near the interface end up, and so the interface's dipole. Melting eight pairs again in r²SCAN moved their mean barriers by up to 0.7 eV, and the standard errors leave that out.", "A stack has a gap if r²SCAN gives it over 0.3 eV at its one k-point. The others are averaged in, and the mean is unsound if they are the majority.", "By our own rule, a cell is partly crystallised if its cations' strongest Bragg peak is over half a perfect crystal's. Glassy ones have 0.15 to 0.4 of it, and some lie between.", "The hybrid's gaps of these glasses can miss those of real films by about 2 eV either way. Silica's is 9.9 eV against a measured 8.9 (Afanas'ev and Stesmans, 2000)."], "this_stack": {"electron_barrier_ev": 4.233, "hole_barrier_ev": 4.365, "r2scan_gap_at_one_k_point_ev": 1.602}, "mean_of_all_stacks": {"electron_barrier_ev": 3.263, "hole_barrier_ev": 5.335, "percent_with_a_gap": 100.0}, "partly_crystallised": false, "strongest_bragg_peak_of_the_cations": 0.233, "mean_atom_of_the_channel_faces": {"bonds_to_insulator_anions": 1.688, "bonds_to_insulator_cations": 0.0, "bonds_along_the_face": 0.0, "share_with_under_four_bonds": 0.375}, "largest_force_left_ev_angstrom": 0.143, "quench_ps": 13.8, "structure_from_learned_potential": {"lattice_angstrom": [[11.336, 0.0, 0.0], [0.0, 11.336, 0.0], [0.0, 0.0, 34.568]], "sites_fractional": [["Ga", 0.974, 0.9716, 0.4152], ["Ga", 0.2481, 0.2707, 0.4013], ["Ga", 0.0612, 0.5314, 0.4147], ["Ga", 0.2269, 0.7656, 0.4112], ["Ga", 0.5204, 0.0226, 0.4085], ["Ga", 0.7099, 0.2173, 0.3995], ["Ga", 0.4693, 0.4904, 0.4163], ["Ga", 0.7803, 0.7789, 0.3964], ["As", 0.1213, 0.3911, 0.3636], ["As", 0.3773, 0.1316, 0.3683], ["As", 0.1197, 0.8921, 0.3679], ["As", 0.3751, 0.6396, 0.3739], ["As", 0.6135, 0.3859, 0.3719], ["As", 0.8819, 0.1264, 0.3723], ["As", 0.622, 0.8813, 0.3661], ["As", 0.8838, 0.6115, 0.3727], ["Ga", 0.9987, 0.2523, 0.3278], ["Ga", 0.2525, 0.0063, 0.3277], ["Ga", 0.0018, 0.7487, 0.3295], ["Ga", 0.2577, 0.5112, 0.3278], ["Ga", 0.5, 0.2541, 0.3275], ["Ga", 0.7555, 0.0045, 0.3276], ["Ga", 0.4993, 0.7507, 0.3282], ["Ga", 0.751, 0.5022, 0.3295], ["As", 0.125, 0.125, 0.287], ["As", 0.375, 0.375, 0.287], ["As", 0.125, 0.625, 0.287], ["As", 0.375, 0.875, 0.287], ["As", 0.625, 0.125, 0.287], ["As", 0.875, 0.375, 0.287], ["As", 0.625, 0.625, 0.287], ["As", 0.875, 0.875, 0.287], ["Ga", 0.0, 0.0, 0.246], ["Ga", 0.25, 0.25, 0.246], ["Ga", 0.0, 0.5, 0.246], ["Ga", 0.25, 0.75, 0.246], ["Ga", 0.5, 0.0, 0.246], ["Ga", 0.75, 0.25, 0.246], ["Ga", 0.5, 0.5, 0.246], ["Ga", 0.75, 0.75, 0.246], ["As", 0.125, 0.375, 0.205], ["As", 0.375, 0.125, 0.205], ["As", 0.125, 0.875, 0.205], ["As", 0.375, 0.625, 0.205], ["As", 0.625, 0.375, 0.205], ["As", 0.875, 0.125, 0.205], ["As", 0.625, 0.875, 0.205], ["As", 0.875, 0.625, 0.205], ["Ga", 0.0, 0.25, 0.164], ["Ga", 0.25, 0.0, 0.164], ["Ga", 0.0, 0.75, 0.164], ["Ga", 0.25, 0.5, 0.164], ["Ga", 0.5, 0.25, 0.164], ["Ga", 0.75, 0.0, 0.164], ["Ga", 0.5, 0.75, 0.164], ["Ga", 0.75, 0.5, 0.164], ["As", 0.125, 0.125, 0.123], ["As", 0.375, 0.375, 0.123], ["As", 0.125, 0.625, 0.123], ["As", 0.375, 0.875, 0.123], ["As", 0.625, 0.125, 0.123], ["As", 0.875, 0.375, 0.123], ["As", 0.625, 0.625, 0.123], ["As", 0.875, 0.875, 0.123], ["Ga", 0.0021, 0.9974, 0.0843], ["Ga", 0.2558, 0.2472, 0.082], ["Ga", 0.9949, 0.5096, 0.0819], ["Ga", 0.2446, 0.7553, 0.0831], ["Ga", 0.5046, 0.0007, 0.0816], ["Ga", 0.743, 0.2508, 0.082], ["Ga", 0.4983, 0.5022, 0.0808], ["Ga", 0.7542, 0.7432, 0.0808], ["As", 0.1389, 0.3852, 0.0418], ["As", 0.3734, 0.118, 0.0383], ["As", 0.1155, 0.8717, 0.0414], ["As", 0.3719, 0.6406, 0.0413], ["As", 0.6179, 0.3723, 0.0377], ["As", 0.8784, 0.1226, 0.0458], ["As", 0.6387, 0.8856, 0.0423], ["As", 0.8886, 0.6363, 0.0386], ["Ga", 0.9817, 0.2756, 0.0144], ["Ga", 0.2229, 0.0064, 0.0002], ["Ga", 0.0273, 0.8124, 0.9775], ["Ga", 0.2516, 0.5193, 0.0002], ["Ga", 0.4658, 0.2661, 0.9976], ["Ga", 0.7875, 0.9875, 0.0002], ["Ga", 0.5094, 0.765, 0.0041], ["Ga", 0.7898, 0.4731, 0.0088], ["O", 0.1638, 0.2337, 0.7593], ["O", 0.1666, 0.6679, 0.722], ["O", 0.3083, 0.5543, 0.4865], ["Si", 0.8202, 0.33, 0.5994], ["O", 0.919, 0.322, 0.6333], ["O", 0.3335, 0.9342, 0.9076], ["O", 0.5405, 0.7995, 0.6527], ["Si", 0.2477, 0.4372, 0.4686], ["O", 0.7444, 0.8841, 0.6734], ["Si", 0.5626, 0.532, 0.888], ["O", 0.1117, 0.4549, 0.458], ["O", 0.3059, 0.557, 0.5975], ["O", 0.7069, 0.6573, 0.6772], ["O", 0.9733, 0.8389, 0.6603], ["Si", 0.4642, 0.3171, 0.7953], ["Si", 0.6753, 0.054, 0.9235], ["O", 0.6196, 0.55, 0.7348], ["O", 0.1645, 0.8146, 0.8459], ["Si", 0.2415, 0.5503, 0.7098], ["O", 0.7544, 0.9996, 0.5768], ["O", 0.2723, 0.9939, 0.8188], ["Si", 0.6673, 0.6343, 0.9556], ["O", 0.8589, 0.7805, 0.7302], ["Si", 0.8769, 0.3565, 0.7295], ["Si", 0.6454, 0.7856, 0.6844], ["O", 0.2848, 0.5145, 0.9503], ["O", 0.6151, 0.6396, 0.9981], ["O", 0.5958, 0.2631, 0.8022], ["Si", 0.4817, 0.5534, 0.7462], ["O", 0.2813, 0.0366, 0.7446], ["O", 0.0415, 0.7818, 0.504], ["O", 0.7516, 0.7438, 0.9459], ["O", 0.515, 0.828, 0.8788], ["O", 0.9619, 0.6192, 0.5474], ["Si", 0.1872, 0.563, 0.6233], ["O", 0.6135, 0.4426, 0.6699], ["O", 0.0403, 0.9884, 0.4625], ["O", 0.6891, 0.167, 0.8951], ["Si", 0.3679, 0.2128, 0.6642], ["Si", 0.8065, 0.2246, 0.8763], ["O", 0.9329, 0.7844, 0.901], ["O", 0.991, 0.3881, 0.7565], ["Si", 0.2011, 0.1579, 0.6299], ["Si", 0.8031, 0.452, 0.9132], ["O", 0.0875, 0.6269, 0.8775], ["O", 0.1526, 0.2115, 0.4387], ["O", 0.3843, 0.566, 0.7117], ["O", 0.3951, 0.9296, 0.5174], ["Si", 0.1492, 0.7398, 0.7619], ["Si", 0.9528, 0.5478, 0.5879], ["O", 0.6886, 0.3112, 0.615], ["O", 0.9027, 0.9086, 0.9763], ["O", 0.222, 0.0918, 0.9554], ["Si", 0.7388, 0.2573, 0.7973], ["O", 0.3405, 0.2388, 0.7089], ["Si", 0.3461, 0.9601, 0.4752], ["O", 0.8853, 0.1105, 0.8625], ["O", 0.1366, 0.0104, 0.8857], ["O", 0.5059, 0.2367, 0.6566], ["Si", 0.726, 0.8723, 0.558], ["O", 0.5983, 0.8071, 0.728], ["O", 0.9753, 0.0475, 0.5652], ["Si", 0.535, 0.7973, 0.7698], ["Si", 0.9451, 0.204, 0.6584], ["O", 0.2348, 0.8642, 0.4647], ["O", 0.8243, 0.4669, 0.7043], ["O", 0.4627, 0.5103, 0.5411], ["Si", 0.8737, 0.8721, 0.692], ["O", 0.8541, 0.3193, 0.9087], ["Si", 0.2906, 0.1784, 0.7477], ["Si", 0.5718, 0.35, 0.6375], ["Si", 0.1049, 0.0765, 0.5495], ["O", 0.052, 0.8421, 0.7636], ["O", 0.082, 0.4948, 0.5997], ["O", 0.6206, 0.1287, 0.4297], ["O", 0.2683, 0.8125, 0.7694], ["O", 0.4767, 0.3991, 0.6071], ["O", 0.7865, 0.3061, 0.8385], ["O", 0.1832, 0.1157, 0.5862], ["O", 0.6189, 0.7958, 0.8079], ["O", 0.6185, 0.8826, 0.5276], ["O", 0.4594, 0.9173, 0.7761], ["Si", 0.553, 0.7546, 0.6085], ["O", 0.8356, 0.8175, 0.5349], ["Si", 0.8582, 0.0901, 0.5872], ["O", 0.6876, 0.4633, 0.886], ["O", 0.2489, 0.3825, 0.8891], ["O", 0.8462, 0.4565, 0.5806], ["O", 0.8525, 0.876, 0.4276], ["O", 0.1454, 0.7, 0.63], ["O", 0.2673, 0.3214, 0.4953], ["Si", 0.6958, 0.5273, 0.6961], ["O", 0.861, 0.9236, 0.799], ["O", 0.4665, 0.822, 0.9575], ["O", 0.7691, 0.3305, 0.759], ["Si", 0.5996, 0.7486, 0.8513], ["O", 0.3831, 0.3088, 0.9557], ["O", 0.1192, 0.6495, 0.7972], ["O", 0.8721, 0.1005, 0.6347], ["O", 0.0386, 0.6661, 0.955], ["O", 0.0443, 0.0252, 0.819], ["O", 0.6849, 0.7843, 0.5926], ["O", 0.329, 0.4012, 0.4286], ["O", 0.8165, 0.1354, 0.7926], ["O", 0.1078, 0.176, 0.5161], ["O", 0.1615, 0.8834, 0.955], ["Si", 0.3197, 0.9426, 0.7775], ["O", 0.5259, 0.529, 0.4641], ["O", 0.1056, 0.6781, 0.4261], ["Si", 0.3423, 0.4094, 0.9244], ["Si", 0.9938, 0.6559, 0.9107], ["Si", 0.9635, 0.7605, 0.5424], ["Si", 0.4857, 0.833, 0.5327], ["Si", 0.0132, 0.7534, 0.6253], ["O", 0.8361, 0.2212, 0.5698], ["O", 0.4604, 0.4442, 0.9007], ["Si", 0.4454, 0.5759, 0.4998], ["O", 0.4369, 0.9316, 0.4414], ["O", 0.3882, 0.2068, 0.7803], ["O", 0.4648, 0.6721, 0.7718], ["O", 0.9146, 0.9794, 0.7214], ["O", 0.7298, 0.7457, 0.8704], ["Si", 0.2105, 0.9825, 0.9245], ["O", 0.2741, 0.2832, 0.6354], ["Si", 0.269, 0.4311, 0.8444], ["O", 0.4619, 0.4275, 0.7662], ["O", 0.1556, 0.9591, 0.5287], ["O", 0.4687, 0.7145, 0.5074], ["O", 0.7109, 0.0869, 0.9672], ["Si", 0.1093, 0.897, 0.4891], ["O", 0.9218, 0.6421, 0.6222], ["O", 0.5669, 0.6243, 0.9237], ["O", 0.5387, 0.0161, 0.9225], ["O", 0.8891, 0.3663, 0.9872], ["O", 0.5478, 0.6132, 0.85], ["Si", 0.9019, 0.0506, 0.8193], ["O", 0.9014, 0.5482, 0.9053], ["O", 0.2078, 0.4519, 0.7415], ["Si", 0.4405, 0.5214, 0.5872], ["O", 0.308, 0.0843, 0.6522], ["Si", 0.1282, 0.3693, 0.7689], ["O", 0.0109, 0.8175, 0.5832], ["Si", 0.1651, 0.6707, 0.8414], ["Si", 0.4657, 0.8941, 0.9173], ["Si", 0.9181, 0.8828, 0.7581], ["O", 0.5311, 0.6151, 0.6062], ["Si", 0.7938, 0.8107, 0.9062], ["O", 0.7565, 0.9466, 0.907], ["Si", 0.2031, 0.1983, 0.4821], ["O", 0.2763, 0.5768, 0.8445], ["O", 0.3021, 0.0942, 0.4783], ["O", 0.2069, 0.5116, 0.6665], ["O", 0.7425, 0.5058, 0.9551], ["O", 0.0813, 0.163, 0.6554], ["Si", 0.1525, 0.9589, 0.8419], ["O", 0.3935, 0.3698, 0.8323], ["O", 0.1624, 0.3934, 0.8145], ["O", 0.9075, 0.2427, 0.702], ["O", 0.46, 0.8149, 0.5786]]}, "structure_after_r2scan": {"lattice_angstrom": [[11.336, 0.0, 0.0], [0.0, 11.336, 0.0], [0.0, 0.0, 34.568]], "sites_fractional": [["Ga", 0.9794, 0.964, 0.416], ["Ga", 0.2421, 0.2608, 0.4012], ["Ga", 0.0568, 0.5248, 0.4141], ["Ga", 0.2311, 0.7565, 0.4108], ["Ga", 0.5199, 0.0186, 0.4078], ["Ga", 0.7114, 0.2136, 0.3996], ["Ga", 0.465, 0.4781, 0.4163], ["Ga", 0.777, 0.7769, 0.3967], ["As", 0.1195, 0.3854, 0.3634], ["As", 0.3758, 0.1279, 0.3683], ["As", 0.1232, 0.8865, 0.3684], ["As", 0.376, 0.6322, 0.3741], ["As", 0.6131, 0.3814, 0.3719], ["As", 0.8839, 0.1224, 0.3728], ["As", 0.6208, 0.8787, 0.3654], ["As", 0.882, 0.6104, 0.3731], ["Ga", 0.9961, 0.2492, 0.3277], ["Ga", 0.2513, 0.004, 0.3276], ["Ga", 0.0013, 0.7477, 0.3299], ["Ga", 0.2558, 0.5078, 0.328], ["Ga", 0.4985, 0.2516, 0.3276], ["Ga", 0.7555, 0.0038, 0.3279], ["Ga", 0.4974, 0.7476, 0.3281], ["Ga", 0.7496, 0.5009, 0.3296], ["As", 0.125, 0.125, 0.287], ["As", 0.375, 0.375, 0.287], ["As", 0.125, 0.625, 0.287], ["As", 0.375, 0.875, 0.287], ["As", 0.625, 0.125, 0.287], ["As", 0.875, 0.375, 0.287], ["As", 0.625, 0.625, 0.287], ["As", 0.875, 0.875, 0.287], ["Ga", 0.0, 0.0, 0.246], ["Ga", 0.25, 0.25, 0.246], ["Ga", 0.0, 0.5, 0.246], ["Ga", 0.25, 0.75, 0.246], ["Ga", 0.5, 0.0, 0.246], ["Ga", 0.75, 0.25, 0.246], ["Ga", 0.5, 0.5, 0.246], ["Ga", 0.75, 0.75, 0.246], ["As", 0.125, 0.375, 0.205], ["As", 0.375, 0.125, 0.205], ["As", 0.125, 0.875, 0.205], ["As", 0.375, 0.625, 0.205], ["As", 0.625, 0.375, 0.205], ["As", 0.875, 0.125, 0.205], ["As", 0.625, 0.875, 0.205], ["As", 0.875, 0.625, 0.205], ["Ga", 0.0, 0.25, 0.164], ["Ga", 0.25, 0.0, 0.164], ["Ga", 0.0, 0.75, 0.164], ["Ga", 0.25, 0.5, 0.164], ["Ga", 0.5, 0.25, 0.164], ["Ga", 0.75, 0.0, 0.164], ["Ga", 0.5, 0.75, 0.164], ["Ga", 0.75, 0.5, 0.164], ["As", 0.125, 0.125, 0.123], ["As", 0.375, 0.375, 0.123], ["As", 0.125, 0.625, 0.123], ["As", 0.375, 0.875, 0.123], ["As", 0.625, 0.125, 0.123], ["As", 0.875, 0.375, 0.123], ["As", 0.625, 0.625, 0.123], ["As", 0.875, 0.875, 0.123], ["Ga", 0.0051, 0.9929, 0.0827], ["Ga", 0.2555, 0.2478, 0.0831], ["Ga", 0.9983, 0.5058, 0.0816], ["Ga", 0.2469, 0.7519, 0.0821], ["Ga", 0.5088, 0.994, 0.0826], ["Ga", 0.7471, 0.2451, 0.0815], ["Ga", 0.4997, 0.4991, 0.0799], ["Ga", 0.7578, 0.7391, 0.081], ["As", 0.1392, 0.3791, 0.0412], ["As", 0.3784, 0.1181, 0.0416], ["As", 0.116, 0.8611, 0.039], ["As", 0.3703, 0.6327, 0.0394], ["As", 0.6219, 0.3661, 0.0376], ["As", 0.8743, 0.1104, 0.0433], ["As", 0.638, 0.8756, 0.0423], ["As", 0.8911, 0.6315, 0.0381], ["Ga", 0.9845, 0.2635, 0.0145], ["Ga", 0.2385, 0.0008, 0.0064], ["Ga", 0.0169, 0.7826, 0.9757], ["Ga", 0.2477, 0.5109, 0.9976], ["Ga", 0.4721, 0.2557, 0.9983], ["Ga", 0.7819, 0.9698, 0.9976], ["Ga", 0.5175, 0.7476, 0.0034], ["Ga", 0.7956, 0.4639, 0.0089], ["O", 0.1713, 0.1943, 0.7588], ["O", 0.1704, 0.626, 0.7233], ["O", 0.3012, 0.5376, 0.4873], ["Si", 0.8225, 0.2908, 0.5959], ["O", 0.9155, 0.2877, 0.6316], ["O", 0.333, 0.8729, 0.9078], ["O", 0.5428, 0.7693, 0.6518], ["Si", 0.2403, 0.4228, 0.4682], ["O", 0.745, 0.8523, 0.6738], ["Si", 0.5648, 0.4932, 0.8882], ["O", 0.1054, 0.4424, 0.4566], ["O", 0.3033, 0.5193, 0.5979], ["O", 0.7116, 0.6246, 0.6757], ["O", 0.9684, 0.7946, 0.6597], ["Si", 0.4712, 0.2805, 0.7957], ["Si", 0.67, 0.021, 0.9182], ["O", 0.6225, 0.5113, 0.732], ["O", 0.1669, 0.7791, 0.8459], ["Si", 0.2448, 0.5099, 0.7098], ["O", 0.7704, 0.9547, 0.5766], ["O", 0.2784, 0.9558, 0.8187], ["Si", 0.6655, 0.6079, 0.9546], ["O", 0.8556, 0.7453, 0.7306], ["Si", 0.8842, 0.3241, 0.7291], ["Si", 0.6471, 0.7515, 0.6834], ["O", 0.2867, 0.4903, 0.9486], ["O", 0.6164, 0.6174, 0.9974], ["O", 0.6041, 0.2287, 0.8023], ["Si", 0.4853, 0.5115, 0.7443], ["O", 0.2903, 0.9976, 0.7448], ["O", 0.0514, 0.7561, 0.5044], ["O", 0.7509, 0.7156, 0.9443], ["O", 0.518, 0.7861, 0.8748], ["O", 0.976, 0.5812, 0.545], ["Si", 0.185, 0.5222, 0.6237], ["O", 0.6288, 0.408, 0.666], ["O", 0.0454, 0.964, 0.4638], ["O", 0.6925, 0.1354, 0.891], ["Si", 0.3766, 0.1788, 0.6646], ["Si", 0.8134, 0.1937, 0.8755], ["O", 0.9338, 0.7498, 0.9011], ["O", 0.9988, 0.3514, 0.7563], ["Si", 0.2096, 0.1322, 0.6292], ["Si", 0.8051, 0.4186, 0.9144], ["O", 0.094, 0.5942, 0.8805], ["O", 0.1482, 0.1923, 0.4379], ["O", 0.3881, 0.5234, 0.7095], ["O", 0.4069, 0.9171, 0.5165], ["Si", 0.1512, 0.6986, 0.7631], ["Si", 0.9575, 0.5064, 0.5846], ["O", 0.6886, 0.2752, 0.6094], ["O", 0.8994, 0.8877, 0.9767], ["O", 0.2383, 0.0322, 0.9562], ["Si", 0.7471, 0.2248, 0.797], ["O", 0.354, 0.1978, 0.7098], ["Si", 0.3513, 0.9461, 0.475], ["O", 0.8933, 0.0796, 0.862], ["O", 0.1501, 0.9795, 0.8855], ["O", 0.5134, 0.2055, 0.6554], ["Si", 0.733, 0.8312, 0.5569], ["O", 0.5969, 0.7678, 0.7266], ["O", 0.9912, 0.0132, 0.5682], ["Si", 0.5371, 0.754, 0.7687], ["Si", 0.9492, 0.1726, 0.6572], ["O", 0.243, 0.8456, 0.4648], ["O", 0.8326, 0.4361, 0.7042], ["O", 0.4586, 0.487, 0.5404], ["Si", 0.874, 0.8348, 0.6922], ["O", 0.8572, 0.2853, 0.9096], ["Si", 0.2996, 0.1391, 0.7485], ["Si", 0.5779, 0.317, 0.6346], ["Si", 0.1145, 0.0517, 0.5496], ["O", 0.051, 0.7976, 0.7638], ["O", 0.0831, 0.4519, 0.5993], ["O", 0.6194, 0.1252, 0.4286], ["O", 0.269, 0.7742, 0.7695], ["O", 0.4809, 0.369, 0.6054], ["O", 0.7977, 0.2761, 0.8375], ["O", 0.1967, 0.0989, 0.5843], ["O", 0.6264, 0.7475, 0.8051], ["O", 0.6257, 0.8506, 0.5268], ["O", 0.4631, 0.8734, 0.777], ["Si", 0.553, 0.7261, 0.6075], ["O", 0.8387, 0.7707, 0.5332], ["Si", 0.8685, 0.0498, 0.5878], ["O", 0.6883, 0.4223, 0.8876], ["O", 0.2517, 0.3475, 0.889], ["O", 0.8538, 0.4136, 0.5749], ["O", 0.8498, 0.8784, 0.426], ["O", 0.1407, 0.6581, 0.6301], ["O", 0.2574, 0.3052, 0.4943], ["Si", 0.7037, 0.4935, 0.6943], ["O", 0.865, 0.891, 0.7988], ["O", 0.4991, 0.7988, 0.9544], ["O", 0.776, 0.297, 0.7583], ["Si", 0.6053, 0.7052, 0.849], ["O", 0.3774, 0.2821, 0.9579], ["O", 0.1221, 0.6103, 0.799], ["O", 0.8771, 0.0652, 0.6352], ["O", 0.0242, 0.6263, 0.9577], ["O", 0.0506, 0.9886, 0.8188], ["O", 0.6864, 0.7455, 0.5913], ["O", 0.3233, 0.3901, 0.4284], ["O", 0.8252, 0.1033, 0.7922], ["O", 0.1063, 0.1501, 0.5158], ["O", 0.1407, 0.8253, 0.9455], ["Si", 0.3241, 0.9022, 0.7778], ["O", 0.5194, 0.5126, 0.4643], ["O", 0.1078, 0.6698, 0.4245], ["Si", 0.3416, 0.3796, 0.9247], ["Si", 0.9935, 0.6209, 0.9119], ["Si", 0.9707, 0.7233, 0.5413], ["Si", 0.4889, 0.8134, 0.5324], ["Si", 0.0092, 0.7115, 0.6243], ["O", 0.842, 0.1778, 0.5684], ["O", 0.4624, 0.4069, 0.9016], ["Si", 0.4387, 0.5571, 0.5002], ["O", 0.4392, 0.9224, 0.44], ["O", 0.394, 0.1692, 0.7819], ["O", 0.4656, 0.6294, 0.77], ["O", 0.9216, 0.9407, 0.721], ["O", 0.7346, 0.7072, 0.8686], ["Si", 0.2118, 0.9276, 0.9246], ["O", 0.2828, 0.2552, 0.6375], ["Si", 0.2746, 0.3954, 0.8445], ["O", 0.4688, 0.3859, 0.7646], ["O", 0.1668, 0.935, 0.5288], ["O", 0.4601, 0.6958, 0.5079], ["O", 0.6954, 0.0533, 0.9628], ["Si", 0.117, 0.8731, 0.4897], ["O", 0.9193, 0.5998, 0.6186], ["O", 0.5666, 0.5898, 0.9226], ["O", 0.5339, 0.9859, 0.9117], ["O", 0.8949, 0.3569, 0.9873], ["O", 0.5548, 0.5693, 0.8489], ["Si", 0.909, 0.0173, 0.8191], ["O", 0.9018, 0.5139, 0.9032], ["O", 0.2168, 0.4111, 0.7418], ["Si", 0.4385, 0.4911, 0.5868], ["O", 0.314, 0.0537, 0.6507], ["Si", 0.1357, 0.3297, 0.769], ["O", 0.0105, 0.7799, 0.5829], ["Si", 0.1683, 0.635, 0.8432], ["Si", 0.4714, 0.857, 0.9129], ["Si", 0.9201, 0.8454, 0.7581], ["O", 0.524, 0.5882, 0.6059], ["Si", 0.7944, 0.7775, 0.9042], ["O", 0.756, 0.9135, 0.9036], ["Si", 0.1991, 0.1792, 0.4814], ["O", 0.28, 0.5411, 0.8455], ["O", 0.3018, 0.0786, 0.4779], ["O", 0.2036, 0.4719, 0.667], ["O", 0.7433, 0.4809, 0.955], ["O", 0.0863, 0.1357, 0.6527], ["Si", 0.1589, 0.9239, 0.8425], ["O", 0.4009, 0.3379, 0.8321], ["O", 0.1698, 0.3545, 0.8144], ["O", 0.9148, 0.2118, 0.7009], ["O", 0.4642, 0.7952, 0.5783]]}, "definitions": "The barrier for holes is the channel's valence edge less the insulator's, and that for electrons is the insulator's conduction edge less the channel's. By our own rule, the glass's valence edge passes over one filled level for every 20 anions, which in oxides usually puts it 0.2 to 0.7 eV under the highest, and with nitrogen can put it further. Its conduction edge passes over up to as many empty levels that are spread over fewer than ten atoms.", "run_times": ["r²SCAN and HSE06 on the channel's crystal in our DFT code (8 atoms): 46 s on 16 vCPUs (Intel Xeon).", "melt, quench and vibrations of the glass with PET-MAD, 6 runs (117 atoms): 2,438 to 2,602 s each on 4 vCPUs (AMD EPYC).", "r²SCAN relaxation of the glass in our DFT code, 6 runs (117 atoms): 114 to 294 s each on 16 vCPUs (AMD EPYC, Intel Xeon).", "levels of the glass in our DFT code, once with HSE06 and twice with dielectric-dependent PBE0, 6 runs (117 atoms): 205 to 374 s each on 16 vCPUs (AMD EPYC, Intel Xeon).", "melt and quench of the insulator on the channel with PET-MAD, 10 runs (247 atoms): 552 to 1,464 s each on 16 vCPUs (AMD EPYC, Intel Xeon).", "r²SCAN relaxation of the stack in our DFT code, 10 runs (247 atoms): 171 to 508 s each on 16 vCPUs (AMD EPYC, Intel Xeon)."]}